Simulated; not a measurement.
{"formula": "BaCaRhGa", "space_group": "R3m", "property": "orbital make-up of the electronic states", "method": {"name": "r²SCAN+rVV10, with Löwdin's projections of the states", "program": "our DFT code", "known_error": "In our tests on 61 crystals, our DFT code and VASP agreed within 0.05 eV on a centre and 1 point on a share nine times in ten, but another choice of orbitals often changes a share by 10 to 60% of itself, and typically moves a centre by 0.1 eV, or by 0.3 for an early metal's d and 0.7 for a metal's p."}, "notes": ["Our DFT code projects the states on free atoms' orbitals, made orthogonal by Löwdin's method, and our own script averages over energy, so counts and shares are approximate.", "A shell's centre is the mean energy of the middle 80% of its filled states, over all its element's atoms, and its marks are the means around their 10% and 90% points. Its count includes its share of the bonds, so a formally empty shell has one too.", "Energies are from the Fermi level, and states are counted down to −12 eV, or −17 for Ba 5p, Ga 4s and Ga 4p. A shell may have gaps between its marks, so its centre is a mean and needn't be a level. Weight in a distant band can pull a mark far out, and the centre too.", "Densities of states are of both spins, and are converged to about 5%, except beside narrow peaks and in dips. Those at the Fermi level are averaged over about 0.1 eV, so beside a steep edge they take in its tail.", "The rest of the states lies in shells that aren't named, such as most elements' outer s, or in no orbital, as between the atoms. Most metals' empty p shells aren't projected on, so their neighbours' counts and shares take in part of that weight.", "The empty d shells of Ba and Ca are projected on for the shares, and not for the counts.", "The d shells of Ba and Ca are wide enough to take in part of the neighbours' states, so their weight at the Fermi level can be too high.", "These states are calculated without spin–orbit coupling, which would split Ba 5p."], "values": {"filled_shells": {"Ba 5p": {"electrons_per_atom": 6.0, "centre_eV": -14.21, "lower_mark_eV": -14.5, "upper_mark_eV": -14.0}, "Rh 4d": {"electrons_per_atom": 8.7, "centre_eV": -2.37, "lower_mark_eV": -3.4, "upper_mark_eV": -1.4}, "Ga 4s": {"electrons_per_atom": 1.5, "centre_eV": -6.65, "lower_mark_eV": -7.5, "upper_mark_eV": -2.6}, "Ga 4p": {"electrons_per_atom": 2.5, "centre_eV": -2.55, "lower_mark_eV": -4.2, "upper_mark_eV": -0.5}}, "states_at_the_fermi_level_per_eV_per_atom": 0.68, "mean_states_per_eV_per_atom_in_ranges_from_the_fermi_level": {"−1.5 to 0 eV": 0.49, "−0.3 to 0 eV": 0.42, "0 to 0.3 eV": 1.2, "0 to 1.5 eV": 0.98}, "shares_at_the_fermi_level_percent": {"Ba 5d": 25, "Ga 4p": 24, "Rh 4d": 15, "Ca 3d": 14, "Ga 4s": 2, "the rest": 20}, "states_at_the_fermi_level_per_eV_per_atom_of_its_element": {"Ba 5d": 0.68, "Ca 3d": 0.39, "Rh 4d": 0.42, "Ga 4s": 0.063, "Ga 4p": 0.65}}, "structure": {"cell": {"a": 4.295, "c": 24.034}, "sites": [["Ba", "3a", 0, 0, 0], ["Ca", "3a", 0, 0, 0.1707], ["Rh", "3a", 0, 0, 0.4262], ["Ga", "3a", 0, 0, 0.7618]], "relaxed_in": "r²SCAN+rVV10", "starting_structure": "a calculated one from the Alexandria database"}, "ground_state": {"method": "r²SCAN+rVV10", "program": "our DFT code", "energy_above_hull_meV_per_atom": 81, "magnetic_order": "none"}, "notes_on_the_results": {"notes": ["Within 1.5 eV of the Fermi level the density of states, per eV and atom and averaged over about 0.1 eV, is highest (1.50) at the upper end of that range. Within 1.5 eV of the Fermi level it is lowest (0.18) at −0.85 eV."]}, "run_times": {"this_property": ["Our DFT code, r²SCAN+rVV10 single point with density of states, 2 runs (4 atoms, 10×10×10 k-mesh, 18×18×18 k-mesh for the density of states): 22 to 30 s each on 16 vCPUs (AMD EPYC).", "Of these, the runs added for the analysis of the shells (methods run: r²SCAN+rVV10) used 8.0 vCPU-minutes.", "Of these, the runs added for the analysis of the Fermi level (methods run: r²SCAN+rVV10) used 5.9 vCPU-minutes.", "A calculation may also rest on runs that weren't added for it."]}}